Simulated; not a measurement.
{"formula": "K2NaAlF6", "space_group": "Fm-3m", "property": "infrared spectrum", "method": {"name": "r²SCAN, from the harmonic vibrations at Γ and the Born charges", "program": "dft", "known_error": "In our tests of r²SCAN on 200 measured infrared and Raman lines of 41 crystals, half of the frequencies were within 1.6% and nine in ten within 7%, soft ones worst, but no intensity was compared with a measurement."}, "notes": ["By symmetry, the optical modes are A1g + Eg + 2T2g, seen in Raman spectra alone; 4T1u, seen in infrared spectra alone; and T1g + T2u, seen in neither.", "Only a few kinds of bond are examined in naming a mode's motion, so it may also stretch others.", "The lines are at their harmonic, transverse frequencies. Stability away from Γ wasn't calculated. Intensities are areas, averaged over directions and for a mole of the formula as it's written. A relative one has the largest as 100, and is null where symmetry forbids the line. Only the main shares of the kinetic energy are given.", "The remaining notes are on the crystal's structure and ground state.", "The gap of a halide in r²SCAN is typically 25 to 35% too narrow, by our tests."], "values": {"infrared_active_lines": 4, "strongest_line_cm-1": 590, "its_intensity_km_per_mol": 1235, "total_intensity_km_per_mol": 2124, "highest_polar_longitudinal_frequency_cm-1": 666, "lines": [{"frequency_cm-1": 64, "symmetry": "T1g", "relative_intensity": null, "raman_active": false, "kinetic_energy": "F 100%", "motion": "turns AlF₆ groups"}, {"frequency_cm-1": 130, "symmetry": "T2g", "relative_intensity": null, "raman_active": true, "kinetic_energy": "K 100%"}, {"frequency_cm-1": 134, "symmetry": "T1u", "relative_intensity": 32, "raman_active": false, "kinetic_energy": "K 67%, F 26%"}, {"frequency_cm-1": 209, "symmetry": "T2u", "relative_intensity": null, "raman_active": false, "kinetic_energy": "F 100%", "motion": "bends AlF₆ groups"}, {"frequency_cm-1": 242, "symmetry": "T1u", "relative_intensity": 29, "raman_active": false, "kinetic_energy": "Na 82%, F 18%"}, {"frequency_cm-1": 320, "symmetry": "T2g", "relative_intensity": null, "raman_active": true, "kinetic_energy": "F 100%", "motion": "bends AlF₆ groups"}, {"frequency_cm-1": 397, "symmetry": "T1u", "relative_intensity": 11, "raman_active": false, "kinetic_energy": "F 66%, Al 28%", "motion": "bends AlF₆ groups"}, {"frequency_cm-1": 404, "symmetry": "Eg", "relative_intensity": null, "raman_active": true, "kinetic_energy": "F 100%", "motion": "stretches Al–F antisymmetrically"}, {"frequency_cm-1": 560, "symmetry": "A1g", "relative_intensity": null, "raman_active": true, "kinetic_energy": "F 100%", "motion": "stretches Al–F symmetrically"}, {"frequency_cm-1": 590, "symmetry": "T1u", "relative_intensity": 100, "raman_active": false, "kinetic_energy": "Al 57%, F 43%", "motion": "stretches Al–F antisymmetrically"}]}, "structure": {"cell": {"a": 8.084}, "sites": [["K", "8c", 0.25, 0.25, 0.25], ["Na", "4a", 0, 0, 0], ["Al", "4b", 0.5, 0.5, 0.5], ["F", "24e", 0.2758, 0, 0]], "relaxed_in": "r²SCAN", "starting_structure": "a measured one from the Crystallography Open Database"}, "ground_state": {"method": "r²SCAN", "program": "dft", "energy_above_hull_meV_per_atom": 0, "magnetic_order": "none"}, "notes_on_the_results": {"notes": ["The Born charges, as means over directions and each element's atoms, are 1.17 for K, 1.07 for Na, 2.70 for Al and −1.02 for F. A flat surface's strongest phonon polariton, at which the permittivity is −1, lies at 638 cm⁻¹."]}, "run_times": {"this_property": ["r²SCAN DFPT Γ-point phonons, permittivity and Born charges with their ground state (10 atoms, 4×4×4 k-mesh, further k-points of its own for the field's response): 23 s on 4 vCPUs (AMD EPYC)."]}}